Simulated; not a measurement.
{"formula": "CuPtGaO4", "space_group": "Imma", "property": "spin–orbit splittings at the band edges", "method": {"name": "r²SCAN with spin–orbit coupling", "program": "dft", "known_error": "In our tests on 11 semiconductors with no atom heavier than tellurium, r²SCAN's split-off energies were typically 5% under the measured ones (in Carrier and Wei, arXiv:cond-mat/0403409), while its gaps are usually too narrow, and its spin splittings have had only one test against measurement (Sakano et al., arXiv:1205.3005)."}, "notes": ["The bands, and so the gap, were made self-consistent with spin–orbit coupling, with no atom moved.", "The crystal has an inversion, which with time reversal keeps every level twofold, so no band's spins are split.", "Coordinates of k are in the reciprocal axes of the conventional cell.", "The remaining notes are on the crystal's structure and ground state.", "r²SCAN binds monovalent Cu in oxides too weakly against divalent Cu and the metal, by about 0.1 eV for each Cu atom in our test against measurement. So it makes Cu₂O unstable against CuO and Cu, though the real one is stable.", "r²SCAN puts Cu's and Ag's filled d levels too high, so such a compound's gap is typically 0.8 to 1.5 eV too narrow, and can close."], "structure": {"cell": {"a": 5.892, "b": 6.158, "c": 8.517}, "sites": [["Cu", "4e", 0, 0.25, 0.6358], ["Pt", "4a", 0, 0, 0], ["Ga", "4c", 0.25, 0.25, 0.25], ["O", "8h", 0, 0.033, 0.239], ["O", "8i", 0.2281, 0.25, 0.0141]], "relaxed_in": "r²SCAN", "starting_structure": "a calculated one from the Alexandria database"}, "values": {"r²SCAN_gap_without_the_coupling_eV": 0.49, "r²SCAN_gap_with_the_coupling_eV": 0.48, "valence_top_at": "Γ", "conduction_bottom_at": "zone-boundary point k = (0, 0, 1)", "valence_spin_splitting_meV": 0, "valence_spin_splitting_coefficient_α_eV_Å": 0, "conduction_spin_splitting_meV": 0, "conduction_spin_splitting_coefficient_α_eV_Å": 0}, "ground_state": {"method": "r²SCAN", "program": "dft", "energy_above_hull_meV_per_atom": 76, "magnetic_order": "none"}, "notes_on_the_results": {"notes": ["Without the coupling, neither edge is a threefold level that lies clear of the other bands, so no split-off energy is given."]}, "run_times": {"this_property": ["r²SCAN+SOC single point with band energies (14 atoms, 5×5×5 k-mesh, with a search for the band edges over many further k-points): 12 s on 16 vCPUs (AMD EPYC)."]}}